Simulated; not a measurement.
{"formula": "Cs3As5O9", "space_group": "P31m", "property": "elastic stiffness", "method": {"name": "r²SCAN, from the stresses under strains of about 1% with the atoms relaxed, at 0 K", "program": "dft", "known_error": "In our tests of r²SCAN on semiconductors and insulators without moments, the bulk modulus was typically 6% from the measured one (167 crystals), and the shear modulus 4%, mostly too high (57)."}, "notes": ["The constants are the independent ones, in Voigt's notation, with x along a and y in the plane of a and b.", "The first three moduli are a polycrystal's, as Hill's means of Reuss's and Voigt's bounds, and they give the sound speeds and the Debye temperature. The hydrostatic bulk modulus is a single crystal's, in the limit of zero pressure. The minimum conductivity is Cahill's estimate of what vibrations alone would carry in the same solid fully disordered, at high temperature, and isn't the crystal's.", "An elastically stable crystal can still have unstable vibrations.", "The remaining notes are on the crystal's structure and ground state.", "The gap in r²SCAN is typically 20 to 30% too narrow, by our tests."], "values": {"bulk_modulus_GPa": 16.6, "shear_modulus_GPa": 8.8, "young_modulus_GPa": 22.5, "poisson_ratio": 0.27, "elastically_stable": true, "elastic_constants_GPa": {"C11": 28.3, "C12": 10.3, "C13": 10.9, "C33": 28.0, "C44": 9.0, "C15": 1.2}, "density_g_per_cm3": 3.95, "hydrostatic_bulk_modulus_GPa": 16.6, "bulk_modulus_bounds_GPa": [16.6, 16.6], "shear_modulus_bounds_GPa": [8.7, 8.9], "universal_anisotropy_index": 0.1, "bulk_over_shear_modulus": 1.88, "young_moduli_along_x_y_z_GPa": [22.3, 22.3, 21.8], "linear_compressibilities_along_x_y_z_per_TPa": [20.3, 20.3, 19.9], "longitudinal_sound_speed_km_per_s": 2.68, "transverse_sound_speed_km_per_s": 1.49, "mean_sound_speed_km_per_s": 1.66, "debye_temperature_K": 175, "minimum_lattice_thermal_conductivity_W_per_m_K": 0.39}, "structure": {"cell": {"a": 8.586, "c": 6.039}, "sites": [["Cs", "3c", 0.3703, 0, 0], ["As", "2b", "1/3", "2/3", 0.473], ["As", "3c", 0.7385, 0, 0.5046], ["O", "3c", 0.6822, 0, 0.2386], ["O", "6d", 0.1839, 0.7123, 0.629]], "relaxed_in": "r²SCAN", "starting_structure": "a measured one from the Crystallography Open Database"}, "ground_state": {"method": "r²SCAN", "program": "dft", "energy_above_hull_meV_per_atom": 0, "magnetic_order": "none"}, "run_times": {"this_property": ["r²SCAN relaxation in a fixed cell for the elastic constants, 5 runs (17 atoms, 80 k-points): from 17 s (4 steps) to 46 s (7 steps) on 16 vCPUs (AMD EPYC), summing to 3.2 min."]}}